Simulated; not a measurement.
{"formula": "InGaMoO6", "space_group": "P4_2nm", "property": "Bader charges", "method": {"name": "r²SCAN, with Bader's analysis of the density", "program": "our DFT code", "known_error": "In our tests on over 100 crystals, our DFT code's and VASP's mean charges of an element differed by 0.01 e in the median, and by about 0.3 e at most, in perchlorates, where our DFT code's match a calculation with all the electrons."}, "notes": ["Sites are numbered by element in the order of the structure's list, and are given only where an element's atoms differ by 0.05 e or more.", "A Bader charge is not an oxidation state: in a salt it's usually smaller, and in an alloy it also counts how the atoms share the space.", "Our own script averages the atoms' charges, and gives any maximum of the density on a bond between two like atoms of a non-metal or metalloid to those atoms.", "The remaining notes are on the crystal's structure and ground state.", "The gap in r²SCAN is typically 20 to 30% too narrow, by our tests."], "structure": {"cell": {"a": 4.695, "c": 9.202}, "sites": [["In", "2a", 0, 0, 0], ["Ga", "2a", 0, 0, 0.3291], ["Mo", "2a", 0, 0, 0.6673], ["O", "4c", 0.1814, 0.1814, 0.4991], ["O", "4c", 0.204, 0.204, 0.8079], ["O", "4c", 0.2099, 0.2099, 0.1751]], "relaxed_in": "r²SCAN", "starting_structure": "a calculated one from the Alexandria database"}, "values": {"mean_charges_e": {"In": 2.04, "Ga": 2.06, "Mo": 2.92, "O": -1.17}, "charges_of_unlike_sites_e": {"O1": -1.19, "O2": -1.13, "O3": -1.18}, "mean_basin_volumes_Å3": {"In": 11.4, "Ga": 7.0, "Mo": 8.4, "O": 12.4}}, "ground_state": {"method": "r²SCAN", "program": "our DFT code", "energy_above_hull_meV_per_atom": 91, "magnetic_order": "none"}, "run_times": {"this_property": ["Our DFT code, r²SCAN single point with Bader charges (18 atoms, 192 k-points): 33 s on 4 vCPUs (AMD EPYC)."]}}